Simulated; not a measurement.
{"formula": "TlGaTeO6", "space_group": "P-31c", "property": "refractive index and optical absorption", "method": {"name": "r²SCAN by independent particles, moved to HSE06's gap, without excitons, local fields, phonons or spin–orbit coupling", "program": "dft", "known_error": "In our tests on 54 crystals with direct gaps over 1.2 eV, it missed the refractive index measured below the gap by 3% on average, while Abbe numbers were about a quarter too high, and absorption near the edge was often only half the measured."}, "notes": ["If p, d or f levels of Tl and Te form a band edge, spin–orbit coupling mixes them, which can brighten a weak or forbidden transition, though not one that parity forbids, and can shrink the spread between polarisations.", "The onsets share the error of HSE06's gap. In our tests on 31 oxides and halides of Zn, Cd, Ga, In, Ge, Sn or Sb, HSE06's gap was nearly always narrower than the measured one, by 0.55 eV on average."], "values": {"refractive_index_at_long_wavelengths": 2.1, "electronic_permittivity": 4.39, "refractive_index_at_589_nm": 2.2, "refractive_index_at_589_nm_by_polarisation": {"across c": 2.19, "along c": 2.23}, "birefringence_at_long_wavelengths": 0.006, "birefringence_at_589_nm": 0.042, "abbe_number": null, "onset_of_direct_absorption_at_1_per_μm_eV": 2.4, "onset_above_band_gap_eV": 0.27, "onset_of_direct_absorption_at_10_per_μm_eV": 4.11, "direct_absorption_at_589_nm_per_μm": 0, "efficiency_of_an_ideal_solar_cell_0.5_μm_thick_by_direct_absorption_percent": 12.4}, "structure": {"cell": {"a": 5.138, "c": 9.457}, "sites": [["Tl", "2b", 0, 0, 0], ["Ga", "2c", "1/3", "2/3", 0.25], ["Te", "2d", "2/3", "1/3", 0.25], ["O", "12i", 0.0068, 0.3683, 0.6379]], "relaxed_in": "r²SCAN", "starting_structure": "a calculated one from the Alexandria database"}, "ground_state": {"method": "r²SCAN", "program": "dft", "energy_above_hull_meV_per_atom": 3, "magnetic_order": "none"}, "notes_on_the_results": {"notes": ["Every transition is moved up by 0.94 eV, which makes the least direct gap 2.17 eV, as in HSE06. The band gap in HSE06 is 2.12 eV, and without phonons nothing is absorbed between the two.", "The transition across r²SCAN's least direct gap, at Γ, is forbidden or nearly so: its Kane energy 2|p|²/m is under 0.01 eV. The first transition at that point whose mean Kane energy is 1 eV or more lies 0.16 eV higher.", "Some polarisation reaches 1 per μm at 2.33 eV, and at 2.62 eV all of them do, a spread of 0.29 eV. By axis, it is first reached at 2.62 eV across c and 2.33 eV along c.", "Up to 9 eV, the mean ε₂, smoothed by 0.1 eV, has a peak of 3.9 at 5.2 eV.", "The mean index rises by 0.1006 from 656 to 486 nm, for an Abbe number of 11.9, which doesn't count, since the crystal absorbs at or near those wavelengths.", "Sunlight (AM1.5G) offers 12.0 mA/cm² above the band gap of 2.12 eV, of which a film 500 nm thick on a mirror, with no reflection at its front, absorbs 7.5. With only the radiative loss of a perfect absorber with that gap, a film's efficiency would be 12.4%.", "The remaining notes are on the crystal's structure and ground state.", "At its size, the gap in r²SCAN is typically 20 to 40% too narrow, by our tests, and can be under half the real one."]}, "run_times": {"this_property": ["HSE06 single point with band energies (18 atoms, 75 k-points, bands at 4 k-points): 28 s on 16 vCPUs (AMD EPYC).", "r²SCAN single point with independent-particle optics (18 atoms, 75 k-points, 128 bands, k·p interpolation between the k-points): 54 s on 4 vCPUs (Intel Xeon).", "r²SCAN single point with independent-particle optics (18 atoms, 75 k-points, 1 k-point for the optics, 23 empty bands): 21 s on 4 vCPUs (Intel Xeon).", "Together these used 12 vCPU-minutes."]}}